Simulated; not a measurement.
{"formula": "Pb3ZrTi2O9", "space_group": "Cm", "property": "point defect", "of": {"defect": "Pb on Zr's site"}, "method": {"name": "HSE06 supercell at one k-point, with the atoms held where r²SCAN left them after a search in PBEsol, and corrected for its size", "program": "VASP 6.6.1, with our DFT code for the band gap and the permittivities, and pydefect 0.10.1 for the correction"}, "notes": ["Charges from +2 to −2 were calculated, in a supercell of 90 atoms whose images lie 10.3 Å apart. There, at one mean-value k-point, away from Γ, VASP relaxed 18 defect structures with PBEsol, and then, with r²SCAN, the best at each charge that the defect held. A relaxation stops, often at its first step in the second functional, once it is predicted to gain under 4 meV more in the first or 8 meV in the second, and that gain is counted. One that runs out of steps may have up to 50 meV left. The size correction (after Kumagai and Oba) uses a static permittivity of 22 to 172 by axis.", "An electron that might trap itself beside it wasn't sought. Only the nearest neighbours are listed, so longer bonds may be left out.", "In such a compound of Pb and Ti, HSE06's gap may be too wide as well as too narrow, and the levels' depths err with it.", "The remaining notes are on the crystal's structure and ground state.", "The gap in r²SCAN is typically 20 to 30% too narrow, by our tests."], "structure": {"cell": {"a": 10.277, "b": 5.603, "c": 7.035, "beta": 85.87}, "sites": [["Pb", "2a", 0, 0, 0], ["Pb", "2a", 0.3346, 0, 0.3257], ["Pb", "2a", 0.6577, 0, 0.6918], ["Zr", "2a", 0.976, 0, 0.4957], ["Ti", "2a", 0.3055, 0, 0.8242], ["Ti", "2a", 0.6511, 0, 0.1651], ["O", "2a", 0.1192, 0, 0.6615], ["O", "2a", 0.4409, 0, -0.0332], ["O", "2a", 0.7878, 0, 0.3039], ["O", "4b", 0.0345, 0.2623, 0.297], ["O", "4b", 0.1962, 0.2527, -0.0254], ["O", "4b", 0.358, 0.2449, 0.6414]], "relaxed_in": "r²SCAN", "starting_structure": "a calculated one from the Materials Project"}, "values": {"host_band_gap_eV": 3.38, "stable_charges": [0, -2], "transition_levels": [{"charges": "0/-2", "above_valence_band_eV": 1.8, "below_conduction_band_eV": 1.58}]}, "ground_state": {"method": "r²SCAN", "program": "our DFT code", "energy_above_hull_meV_per_atom": 20, "magnetic_order": "none"}, "notes_on_the_results": {"notes": ["VASP then ran HSE06 on three of the defect's structures and on the perfect cell, with the atoms held. Those are the states that were stable in r²SCAN or might become so, and the hybrid hasn't tested any other charge. The valence-band top is the perfect cell's highest level, moved by r²SCAN's step from its k-point to the true top, and the gap of 3.4 eV is HSE06's by our DFT code. These values leave out spin–orbit coupling, which narrows the ground state's gap by 0.03 eV.", "As the Fermi level rises through the gap, the defect's charge goes from 0 to −2. (0/−2) lies 1.80 eV above the valence-band top and 1.58 eV below the conduction-band bottom. It takes more than one electron at once (negative U), and there the charge −1 lies 0.29 eV higher. No positive state was found to be stable in the gap.", "Counting from the valence-band top, the study from r²SCAN's energies, in the same gap, has (0/−2) at 1.77 eV.", "At a charge of 0, it has 6 O at 2.05 to 2.43 Å, where Zr had 6 O at 1.94 to 2.44 Å. At a charge of −2, it has 5 O at 2.26 to 2.36 Å, where Zr had 5 O at 1.94 to 2.09 Å, and lies 0.3 Å off the site."], "on_the_method": {"known_error": "This sort of defect wasn't checked systematically, but donors' levels deeper than 0.1 eV were 0.3 eV from measured ones on average, and anion vacancies' 0.5 eV."}}, "run_times": {"this_property": ["Our DFT code, r²SCAN single point (15 atoms, 48 k-points): 14 s on 4 vCPUs (Intel Xeon).", "Our DFT code, HSE06 single point with band energies (15 atoms, 48 k-points, bands at 4 k-points): 63 s on 16 vCPUs (AMD EPYC).", "Our DFT code, r²SCAN single point with band energies (15 atoms, 90 k-points, bands at 4 k-points): 22 s on 4 vCPUs (Intel Xeon).", "Our DFT code, r²SCAN DFPT Γ-point phonons, permittivity and Born charges with their ground state (15 atoms, 48 k-points, further k-points of its own for the field's response): 40 s on 16 vCPUs (AMD EPYC).", "Our DFT code, r²SCAN DFPT Γ-point phonons with their ground state (15 atoms, 240 k-points): 98 s on 16 vCPUs (AMD EPYC).", "pydefect, finite-size charge corrections, 23 runs: 2 to 5 s each on 4 vCPUs (AMD EPYC), summing to 73 s.", "Its runs, timed or not, include those on the perfect crystal, and the semilocal search for the defect's structures."]}}